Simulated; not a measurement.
{"formula": "BaIrO2", "space_group": "Cmcm", "property": "altermagnetism and spin splitting", "method": {"name": "r²SCAN", "program": "dft", "known_error": "Its classing of a given order agreed with a second analysis for all 137 antiferromagnets in our tests, so it is as sure as the calculated order and structure."}, "notes": ["These values belong to the calculated collinear order, which may well not be the real one, and another order would have others.", "In the calculated order, spins are parallel out to 5.16 Å, and opposed in 3/4 of the Ir–Ir pairs at 5.50 Å and in half at 5.69 Å. The real crystal's pattern can be another.", "The values leave out spin–orbit coupling.", "The remaining notes are on the crystal's structure and ground state.", "Without a U, r²SCAN can turn an insulating oxide or halide with moments into a metal.", "r²SCAN can give a metal moments that are too large, or that the real one lacks, and can choose the wrong order."], "caution": "The crystal's structure or ground state is in some doubt; see the notes after the results.", "structure": {"cell": {"a": 5.687, "b": 9.411, "c": 5.165}, "sites": [["Ba", "4c", 0, 0.3473, 0.25], ["Ir", "4a", 0, 0, 0], ["O", "8g", 0.2291, 0.0921, 0.25]], "relaxed_in": "r²SCAN", "starting_structure": "a calculated one from the Alexandria database"}, "values": {"is_altermagnet": false, "largest_spin_moment_within_a_sphere_μB": 0.18}, "ground_state": {"method": "r²SCAN", "program": "dft", "energy_above_hull_meV_per_atom": 112, "magnetic_order": "antiferromagnetic", "kind_of_order_is_decided_in_this_method": false}, "notes_on_the_results": {"notes": ["It isn't an altermagnet, since a translation takes one spin's atoms to the other's, which makes the two spins' bands the same at every k-point. None of the orders that were searched is one.", "The remaining notes are on the crystal's structure and ground state.", "The magnetic order is undecided, since the lowest states are too close to rank with confidence.", "Spin–orbit coupling takes the ground state's density of states at the Fermi level from 0.23 to 0.35 per eV per atom.", "Spin–orbit coupling takes the ground state's largest spin moment from 0.23 to 0.15 μB."]}}